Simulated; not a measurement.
{"formula": "BaNb2O6", "space_group": "Pbam", "property": "Seebeck coefficient against doping and temperature", "of": {"carriers": "holes"}, "method": {"name": "Boltzmann equation at a constant relaxation time, on r²SCAN's bands with spin–orbit coupling", "program": "The DFT code and BoltzTraP2 26.3.1", "known_error": "In our only tests with gaps over 1 eV in r²SCAN, on three oxides and TiCoSb, whose gaps reach 2.2 eV, it fell short of all 14 measured coefficients, typically by a third. Our checks add no k-points between the lines that a note describes, so a value can occasionally be off by several times what they show, above all where many bands cross near an edge, as in a supercell."}, "notes": ["Each mass is that of one parabolic band with as many holes and the same conductivity or Seebeck coefficient.", "The values without an axis are for grains of all orientations side by side.", "While one sign of carrier conducts, the coefficient depends on how the relaxation time changes with energy, and not on its length. The second set of values has scattering in proportion to the density of states, which in doped crystals missed measurements by more, nearly always falling short, and sometimes had the wrong sign.", "Doping only moves the Fermi level in the static crystal's bands, which is crude at 10²¹ per cm³. Phonon drag and polarons are left out, and whether the crystal can be so doped or so heated isn't calculated.", "The remaining notes are on the crystal's structure and ground state.", "A measured crystal that otherwise matches it is reported with a distortion to a lower symmetry, which the calculated one lacks.", "In a wide-gap oxide of Ti, V, Nb, Ta, Mo or W, the gap in r²SCAN is typically 0 to 15% below the measured edge of absorption, by our tests."], "caution": "Some of these results are doubtful; see the notes after them.", "structure": {"cell": {"a": 6.13, "b": 10.47, "c": 3.897}, "sites": [["Ba", "2a", 0, 0, 0], ["Nb", "4h", 0.0447, 0.3483, 0.5], ["O", "4g", 0.0925, 0.3483, 0], ["O", "4h", 0.1136, 0.8048, 0.5], ["O", "4h", 0.1955, 0.5397, 0.5]], "relaxed_in": "r²SCAN", "starting_structure": "a measured one from the Crystallography Open Database"}, "values": {"net_doping_per_cm3": [1e+18, 1e+19, 1e+20, 1e+21], "seebeck_coefficient_microvolt_per_K": {"300 K": [669, 471, 281, 115], "600 K": [763, 564, 367, 178], "900 K": [808, 610, 412, 218]}, "seebeck_coefficient_with_scattering_by_density_of_states_microvolt_per_K": {"300 K": [573, 376, 192, 86], "600 K": [701, 503, 309, 142], "900 K": [763, 565, 368, 183]}, "seebeck_coefficient_by_axis_microvolt_per_K": {"a": {"300 K": [616, 418, 231, 90], "600 K": [714, 516, 319, 134], "900 K": [759, 560, 363, 170]}, "b": {"300 K": [660, 462, 270, null], "600 K": [null, null, null, null], "900 K": [null, null, null, null]}, "c": {"300 K": [679, 482, 291, 123], "600 K": [772, 573, 376, 185], "900 K": [815, 617, 419, 224]}}, "conductivity_over_relaxation_time_1e18_per_ohm_m_s": {"300 K": [0.012, 0.12, 1.2, 11], "600 K": [0.011, 0.1, 1.0, 9.9], "900 K": [0.0095, 0.095, 0.95, 9.1]}, "conductivity_over_relaxation_time_by_axis_1e18_per_ohm_m_s": {"a": {"300 K": [0.0037, 0.037, 0.33, 2.1], "600 K": [0.0022, 0.022, 0.21, 1.6], "900 K": [0.0016, 0.016, 0.15, 1.3]}, "b": {"300 K": [0.0072, 0.072, 0.7, null], "600 K": [null, null, null, null], "900 K": [null, null, null, null]}, "c": {"300 K": [0.025, 0.25, 2.5, 24], "600 K": [0.024, 0.24, 2.4, 23], "900 K": [0.023, 0.23, 2.3, 22]}}, "fermi_level_below_the_valence_band_top_eV": {"300 K": [-0.13, -0.07, 0.0, 0.09], "600 K": [-0.32, -0.2, -0.08, 0.06], "900 K": [-0.54, -0.36, -0.18, 0.02]}, "conductivity_mass_in_electron_masses": {"300 K": [2.3, 2.3, 2.4, 2.6], "600 K": [2.7, 2.7, 2.7, 2.9], "900 K": [3.0, 3.0, 3.0, 3.1]}, "seebeck_mass_in_electron_masses": {"300 K": [3.9, 3.9, 4.1, 4.3], "600 K": [4.0, 4.0, 4.0, 4.0], "900 K": [3.8, 3.8, 3.8, 3.7]}, "highest_power_factor_over_relaxation_time_1e10_W_per_m_K2_s": {"300 K": 15, "600 K": 31, "900 K": 43}, "doping_at_that_power_factor_per_cm3": {"300 K": 6e+20, "600 K": 1e+21, "900 K": 1e+21}, "seebeck_coefficient_at_that_power_factor_microvolt_per_K": {"300 K": 147, "600 K": 178, "900 K": 218}, "gap_of_these_bands_eV": 3.09}, "ground_state": {"method": "r²SCAN", "program": "dft", "energy_above_hull_meV_per_atom": 0, "magnetic_order": "none"}, "notes_on_the_results": {"notes": ["The bands have a gap of 3.09 eV, against a gap of 3.09 eV without spin–orbit coupling.", "Within 0.3 eV of their top, the valence bands have maxima at the zone-boundary point k = (0, 0, 0.5) (one valley), at the zone-boundary point k = (0.5, 0, 0.5) (one valley, 0.05 eV lower) and at a point near k = (0.27, 0.5, 0.47) (2 valleys, shared by 2 bands, 0.19 eV lower). Here k is in the reciprocal axes of the conventional cell. Valleys with a barrier of under 15 meV between them count as one. Where two bands cross, the interpolation can make the crossing look like a valley.", "The sums count the calculated bands' states within 1.2 eV of the band edges, with BoltzTraP2's limit on the Fermi function's argument (fd._FD_XMAX) set to 60. For the second set, our script finds the mean squared velocity at each energy in bins of 0.005 meV, on up to eight randomly shifted k-meshes.", "BoltzTraP2 interpolated the bands from 597 k-points that symmetry leaves distinct, and misses further points near the edges by about 1 meV. The crystal's lattice planes lie up to 10.5 Å apart, so each k-point near a band edge was put on a line of 12 across the zone, at right angles to those planes. As a check, the sums were repeated with lines of half as many, and with a Fourier series that is smoother from one line to the next, each time with other random shifts. That changes the given tables of Seebeck coefficients and conductivities by 4% or less, with a coefficient's size taken as at least 86 μV/K and at most 500. Any that it changes by over 5%, or doesn't give, is null, as is an axis's coefficient wherever its conductivity is. So is any mass or power factor that rests on one, or itself changes by over 10%, or whose best doping isn't settled.", "The highest power factor is sought among the dopings of 10¹⁷ to 10²¹ per cm³ that give the coefficient the carriers' own sign, and leave the Fermi level within 0.5 eV of the gap. At 600 and 900 K it is still rising at one of those limits.", "The remaining notes are on the crystal's structure and ground state.", "The crystal's relaxation began in space group P2_1/c with 18 atoms in the primitive cell, and ended within 0.03 Å of the higher symmetry of space group Pbam."]}, "run_times": {"this_property": ["r²SCAN+SOC single point with band energies, 5 runs (18 atoms, 36 k-points): from 38 s (bands at 31 k-points) to 7.3 min (bands at 220 k-points) on 16 vCPUs, summing to 19 min.", "BoltzTraP2, band interpolation and Boltzmann transport, 3 runs (18 atoms, 18 bands): from 21 s to 24 s (both of those: 597 irreducible k-points) on 4 vCPUs (AMD EPYC), summing to 66 s.", "BoltzTraP2, band interpolation and search for valleys (18 atoms, 18 bands, 259 irreducible k-points): 3 s on 4 vCPUs (Intel Xeon).", "Together these used 5.3 vCPU-hours."]}}